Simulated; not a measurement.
{"formula": "Mo15Se19", "space_group": "R-3c", "property": "pair of antisites", "of": {"defect": "Mo and Se on each other's sites", "charge": 0}, "method": {"name": "r²SCAN supercell, relaxed in a fixed cell", "program": "dft", "known_error": "It wasn't checked against measurement; in our tests larger cells changed it by up to 0.52 eV, and may change it by more where the two atoms aren't neighbours or leave their sites."}, "notes": ["Two nearby atoms of unlike elements, from among Mo and Se, were exchanged in a supercell of 68 atoms that repeats every 9.6 Å, and all atoms were relaxed in the fixed cell.", "An element's sites are numbered in the order in which the structure lists them."], "structure": {"cell": {"a": 9.647, "c": 59.134}, "sites": [["Mo", "18e", 0.1592, 0, 0.25], ["Mo", "36f", 0.0114, 0.164, 0.7113], ["Mo", "36f", 0.0192, 0.1671, 0.9803], ["Se", "12c", 0, 0, 0.0539], ["Se", "12c", 0, 0, 0.1772], ["Se", "18e", 0.6904, 0, 0.25], ["Se", "36f", 0.0083, 0.3744, 0.6825], ["Se", "36f", 0.01, 0.37, 0.9517]], "relaxed_in": "r²SCAN", "starting_structure": "a measured one from the Crystallography Open Database"}, "values": {"energy_to_exchange_two_nearby_atoms_eV": 4.69}, "ground_state": {"method": "r²SCAN", "program": "dft", "energy_above_hull_meV_per_atom": 49, "magnetic_order": "none"}, "notes_on_the_results": {"notes": ["The cheapest pair that stays exchanged is Mo2–Se2 (2.53 Å), whose exchange takes 4.69 eV.", "The mean distance to the atoms that were nearest to each site goes from 2.66 to 2.84 Å with Se on Mo2's site (5 Mo and 4 Se, which end at 2.50 to 3.26 Å) and from 2.53 to 2.48 Å with Mo on Se2's site (1 Se and 2 Mo, which end at 2.38 to 2.67 Å). Those atoms are each site's nearest before the swap, and needn't be so afterwards. The distances that shorten by 0.4 Å or more, to under 3.6 Å, are 1 Mo–Se from 3.48 to 2.62 Å, 1 Mo–Mo from 4.26 to 3.19 Å, 1 Mo–Se from 3.74 to 2.94 Å and 1 Se–Se from 3.54 to 2.98 Å. In all, 1 Mo and 1 Se move by 0.8 to 1.1 Å.", "A learned potential (PET-OMat) finds that Mo2–Se2 (2.53 Å) goes back, so DFT started that pair from the undistorted crystal. Also relaxed: Mo2–Se1 (4.29 Å), 0.01 eV higher; Mo3–Se2 (4.26 Å), 0.40 eV higher; Mo1–Se1 (4.65 Å), 0.52 eV higher; Mo3–Se4 (2.62 Å), 0.61 eV higher; Mo2–Se4 (2.66 Å), 1.00 eV higher; Mo2–Se2 (5.46 Å), 1.03 eV higher; Mo1–Se5 (2.54 Å), 1.05 eV higher; Mo3–Se1 (4.61 Å), 1.22 eV higher; Mo2–Se5 (4.53 Å), 1.25 eV higher; another Mo2–Se5 (4.53 Å), 1.25 eV higher; Mo2–Se3 (4.54 Å), 1.28 eV higher; Mo2–Se5 (4.97 Å), 1.66 eV higher; and 1 more. Part of that comparison is only on the relaxation's coarser k-points. Mo3–Se4 (2.58 Å), Mo1–Se3 (2.59 Å), Mo2–Se5 (2.59 Å), Mo3–Se1 (2.53 Å), Mo2–Se3 (2.72 Å) and Mo2–Se5 (2.63 Å) don't count, since on relaxing one of the two atoms goes back to its own site. But the exchange of Mo3–Se4 (2.58 Å) then leaves another defect, with an atom of Mo 2.8 Å from the nearest Mo site. That takes only about 2.6 eV, on the relaxation's k-points and with no further check, so the crystal may disorder more easily than its swap suggests. Further pairs were relaxed only with that potential, which puts Mo3–Se4 (2.56 Å), Mo3–Se2 (4.77 Å), Mo1–Se4 (5.07 Å) and 7 more higher, though it can misrank them, but can't rule out Mo2–Se3 (4.64 Å). The relaxation kept any symmetry that the pair has, which may be all that stops its atoms from going back."]}, "run_times": {"this_property": ["The learned potential PET-OMat, relaxations of a supercell with an antisite pair, 2 runs (68 atoms): 89 s (10 defect positions) and 1.8 min (21 defect positions) on 16 vCPUs (AMD EPYC).", "r²SCAN relaxation in a fixed cell, 26 runs (68 atoms, 16 k-points): from 1.9 min (7 steps) to 23 min (34 steps) on 16 vCPUs, summing to 3.9 h.", "r²SCAN single point, 36 runs (68 atoms): from 45 s (16 k-points) to 14 min (16 k-points, spin-polarised) on 16 vCPUs, summing to 4.4 h.", "Together these used 134 vCPU-hours.", "Its runs, timed or not, include those on the perfect crystal."]}}